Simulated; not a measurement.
{"material": "amorphous SiO₂/largely crystalline HfO₂ with an oxide layer of 50% Ba and 50% P", "family": "dipole layers between amorphous silica and largely crystalline hafnia", "design": {"dopant": "P", "codopant": "Ba", "share": 50}, "added_cations_1e14_per_cm2": {"Ba": 3.63, "P": 3.63}, "method": "Learned potentials made this structure. NEP89 quenched the two films, and PET-MAD relaxed them, and then, with every mass set to 25 u, melted the middle of the stack at 5000 K, held it at 3200 K for 4.5 ps, cooled it to 1400 K in 9 ps and then to 100 K, and relaxed it. r²SCAN at 500 eV (PAW, Γ point, dipole correction) then relaxed it for up to 12 steps, towards 0.12 eV/Å. Atoms tagged 0 stayed where the potentials put them, and those tagged 2 moved as one body. The undoped stacks' and crystalline oxides' values were calculated beforehand in the DFT code, with the same PAW files. A threshold shift is the vacuum step of a blank, which is the same stack with a layer of HfO₂, less this stack's. In trials with P alone, no chain of bonds joined the silica to the hafnia in 3 of 16 cells. The shift of such a cell is that of two separate faces with the oxide between them, and not of a bonded gate stack.", "check_against_measurements": "This method missed its check: for six elements, differences between mean shifts were 0.32 V off, where 0.25 was allowed and predicting no change gives 0.44. That supports a large change's direction, and not its size. The other quantities are unchecked. No measured shift was compared for Ba. No measured shift was compared for P.", "limits": "There is no silicon channel, gate metal or fixed charge, and the layer was put at the interface by hand. The potentials have no explicit long-range electrostatics. PET-MAD's energies favour large dipoles more than r²SCAN's do, so it probably exaggerates differences between layers. The slab's free faces can set its gap. The melt's height is fixed by an assumed volume for each oxide, which the added thickness mostly repeats.", "note": "This is one small glass. Its step scatters from glass to glass by 0.6 to 1.2 V, depending on the layer, so only the mean of many is a prediction. A state's shares are as the DFT code divides it among the atoms, and another division would give other shares.", "zero_of_the_shifts": "The blank only adds HfO₂ to HfO₂, which should shift nothing, yet its vacuum step lies 0.26 ± 0.05 V from that of the stack with no layer, for an unknown cause. So the zero of these shifts is unsure by about that much, and those from the blank were mostly more negative than the measured ones.", "threshold_shift_of_all_cells_V": {"mean": -0.84, "standard_error": 0.082, "cells": 128, "mean_from_the_stack_with_no_layer": -0.575}, "r2SCAN": {"vacuum_step_hafnia_less_silica_eV": 0.73, "slab_gap_eV": 3.336, "highest_filled_state_shares": {"O": 0.95, "Si": 0.0, "Hf": 0.05, "P": 0.0, "Ba": 0.0}, "lowest_empty_state_shares": {"O": 0.72, "Si": 0.26, "Hf": 0.0, "P": 0.01, "Ba": 0.01}, "threshold_shift_V": -1.728, "largest_force_left_eV_per_angstrom": 0.06, "dopants": {"Ba": {"effective_coordination_number": 5.98, "oxygen_bond_angstrom": 2.693, "share_of_its_oxygens_on_Si": 0.55, "share_of_its_oxygens_on_Hf": 0.45}, "P": {"effective_coordination_number": 3.96, "oxygen_bond_angstrom": 1.539, "share_of_its_oxygens_on_Si": 0.19, "share_of_its_oxygens_on_Hf": 0.56}}, "Si_O_Si_bridges": 43, "oxygens_on_one_Si": 10, "O_O_bonds": 0}, "structure_from_the_learned_potentials": {"cell_angstrom": [10.5, 10.5, 30.0], "elements": "O O Si Si Si Si O Si O O O Si O O O O O O O O Si Si Si Si O O O O O O O Si O O O O O O Si O Si O O O Si Si Si Si O O Si Si Si O O O Si O O O O O O Si Si Si O O O O O O Hf O O O Hf O Hf O O Hf Hf O Hf O O O O Hf O Hf Hf O O O O O O O O O O O O O O O O Hf O O Hf Hf O Hf O O O O Hf Hf Hf O Hf Hf Hf Hf O O O O O O Hf O O O O Hf Hf O O Hf O O O P O O O O Ba P O Ba O O O O O P P Ba Ba O", "tags": "0100001111100111010100100100001000100110110110111110111110110001001100001121112222212221222111221122212121111112122221121212122112112221121121211111111111111111111111", "positions_angstrom": [[1.488, 1.186, 6.98], [4.285, 1.176, 10.389], [5.208, 3.607, 6.324], [2.001, 6.512, 8.545], [0.108, 1.765, 7.674], [2.524, 10.424, 6.754], [8.694, 2.224, 10.44], [7.117, 3.665, 15.554], [5.773, 2.003, 12.348], [4.48, 9.175, 9.96], [7.515, 5.081, 19.352], [10.142, 4.735, 7.974], [2.964, 9.984, 8.273], [8.137, 8.367, 10.975], [7.556, 9.154, 14.959], [9.884, 8.153, 15.764], [0.076, 7.246, 5.18], [9.635, 9.089, 13.235], [6.92, 10.474, 6.192], [9.29, 6.103, 17.749], [5.449, 0.636, 6.526], [6.545, 5.991, 6.466], [4.848, 2.969, 13.347], [3.738, 6.014, 6.189], [5.057, 3.62, 7.94], [6.767, 3.896, 9.916], [7.717, 6.801, 5.71], [5.443, 2.107, 5.847], [2.614, 6.814, 5.356], [1.752, 9.341, 5.822], [2.503, 8.737, 11.816], [5.653, 4.68, 9.004], [9.348, 0.839, 7.165], [1.266, 7.563, 7.549], [6.62, 5.83, 12.189], [9.539, 5.99, 7.154], [3.376, 6.123, 7.774], [4.558, 7.23, 11.912], [8.305, 3.764, 10.369], [9.103, 8.836, 6.295], [4.178, 8.734, 11.481], [0.422, 1.732, 9.247], [10.342, 3.314, 7.194], [9.486, 10.377, 10.37], [7.972, 5.35, 12.915], [9.23, 7.217, 6.11], [5.494, 0.705, 11.449], [9.133, 9.304, 14.836], [4.736, 5.33, 10.177], [9.208, 4.544, 9.286], [10.082, 1.379, 10.611], [4.172, 0.146, 9.151], [5.087, 5.69, 11.738], [8.96, 6.638, 12.884], [8.644, 4.28, 11.896], [2.236, 7.136, 10.011], [9.273, 8.023, 12.097], [7.96, 9.428, 8.39], [0.45, 1.66, 11.899], [6.796, 0.118, 10.653], [6.523, 4.466, 5.898], [3.907, 4.44, 5.761], [3.986, 0.092, 6.006], [8.041, 9.728, 10.031], [1.427, 7.761, 5.932], [8.323, 10.082, 6.963], [4.515, 4.479, 12.669], [1.807, 6.332, 12.371], [5.176, 6.732, 5.999], [1.083, 5.178, 8.585], [6.45, 5.825, 8.116], [5.37, 0.556, 8.146], [7.141, 1.711, 20.564], [5.748, 6.13, 21.208], [7.441, 4.372, 22.997], [9.109, 0.452, 21.127], [9.216, 9.754, 19.367], [8.636, 10.414, 17.51], [7.442, 8.153, 24.376], [0.447, 6.906, 22.795], [3.942, 4.378, 23.007], [5.692, 5.489, 23.281], [3.94, 8.156, 24.382], [10.497, 0.814, 18.946], [5.692, 0.245, 23.289], [0.442, 4.377, 23.007], [9.192, 1.607, 24.769], [5.464, 0.609, 21.164], [2.191, 1.612, 24.776], [3.942, 2.908, 24.4], [5.692, 1.609, 24.767], [0.567, 7.243, 20.601], [7.661, 6.652, 20.706], [1.295, 0.42, 16.762], [2.192, 9.304, 24.813], [2.192, 4.057, 24.82], [3.747, 2.89, 19.639], [3.174, 0.055, 18.473], [9.188, 4.052, 24.818], [0.445, 9.631, 22.997], [3.934, 1.659, 22.814], [4.184, 5.569, 19.159], [2.19, 6.862, 24.76], [0.959, 5.93, 18.973], [7.44, 1.654, 22.811], [8.885, 2.803, 20.048], [0.911, 2.935, 15.394], [9.438, 5.61, 21.02], [5.698, 9.085, 17.661], [5.795, 3.994, 19.093], [0.879, 5.393, 16.077], [3.93, 6.907, 22.796], [0.401, 7.189, 17.217], [0.444, 8.154, 24.381], [5.694, 9.3, 24.808], [2.192, 0.25, 23.294], [7.442, 9.627, 22.99], [0.802, 3.542, 20.058], [9.145, 8.156, 20.816], [3.94, 9.631, 22.997], [9.854, 1.279, 16.835], [0.442, 2.907, 24.401], [3.746, 0.991, 20.2], [9.193, 6.857, 24.748], [0.181, 1.772, 20.67], [9.192, 5.488, 23.28], [2.191, 5.494, 23.285], [3.913, 6.99, 20.701], [6.158, 3.366, 20.901], [5.695, 4.054, 24.819], [8.142, 2.471, 15.932], [2.28, 8.177, 20.699], [5.69, 6.86, 24.747], [0.444, 1.659, 22.814], [7.442, 2.905, 24.397], [0.082, 8.385, 18.837], [2.246, 3.825, 17.422], [9.19, 9.298, 24.806], [2.124, 8.562, 17.146], [9.545, 4.579, 19.169], [9.193, 0.244, 23.29], [2.026, 0.751, 21.097], [7.44, 6.901, 22.793], [2.47, 4.456, 19.39], [9.792, 0.276, 15.084], [7.143, 7.725, 19.06], [0.188, 7.872, 11.204], [6.164, 8.941, 19.077], [5.021, 8.653, 20.055], [3.54, 10.301, 15.984], [3.419, 2.344, 13.599], [5.838, 3.078, 14.645], [1.797, 0.345, 14.014], [0.987, 3.932, 16.55], [2.315, 5.624, 21.143], [1.348, 3.853, 12.978], [10.278, 3.455, 17.468], [7.78, 4.814, 14.444], [7.1, 10.067, 19.602], [6.315, 2.107, 18.706], [6.473, 4.409, 16.832], [1.654, 7.454, 11.428], [2.548, 10.053, 17.122], [6.142, 0.55, 16.164], [7.249, 6.986, 16.493], [4.819, 9.964, 12.348]]}, "structure_after_r2SCAN": {"cell_angstrom": [10.5, 10.5, 30.0], "elements": "O O Si Si Si Si O Si O O O Si O O O O O O O O Si Si Si Si O O O O O O O Si O O O O O O Si O Si O O O Si Si Si Si O O Si Si Si O O O Si O O O O O O Si Si Si O O O O O O Hf O O O Hf O Hf O O Hf Hf O Hf O O O O Hf O Hf Hf O O O O O O O O O O O O O O O O Hf O O Hf Hf O Hf O O O O Hf Hf Hf O Hf Hf Hf Hf O O O O O O Hf O O O O Hf Hf O O Hf O O O P O O O O Ba P O Ba O O O O O P P Ba Ba O", "tags": "0100001111100111010100100100001000100110110110111110111110110001001100001121112222212221222111221122212121111112122221121212122112112221121121211111111111111111111111", "positions_angstrom": [[1.488, 1.186, 6.98], [4.241, 1.206, 10.354], [5.208, 3.607, 6.324], [2.001, 6.512, 8.545], [0.108, 1.765, 7.674], [2.524, 10.424, 6.754], [8.651, 2.25, 10.367], [6.907, 3.925, 15.397], [5.71, 2.121, 12.27], [4.505, 9.193, 9.938], [7.194, 5.468, 18.995], [10.142, 4.735, 7.974], [2.964, 9.984, 8.273], [8.076, 8.379, 10.865], [7.339, 9.46, 14.54], [9.635, 8.469, 15.468], [0.076, 7.246, 5.18], [9.561, 9.271, 13.001], [6.92, 10.474, 6.192], [8.984, 6.395, 17.33], [5.449, 0.636, 6.526], [6.545, 5.991, 6.466], [4.72, 3.096, 13.209], [3.738, 6.014, 6.189], [5.057, 3.62, 7.94], [6.735, 3.9, 9.922], [7.717, 6.801, 5.71], [5.443, 2.107, 5.847], [2.614, 6.814, 5.356], [1.752, 9.341, 5.822], [2.468, 8.854, 11.698], [5.653, 4.68, 9.004], [9.348, 0.839, 7.165], [1.266, 7.563, 7.549], [6.622, 5.938, 11.96], [9.539, 5.99, 7.154], [3.376, 6.123, 7.774], [4.513, 7.312, 11.895], [8.279, 3.788, 10.346], [9.103, 8.836, 6.295], [4.154, 8.814, 11.464], [0.414, 1.739, 9.236], [10.342, 3.314, 7.194], [9.443, 10.414, 10.335], [7.93, 5.477, 12.777], [9.23, 7.217, 6.11], [5.462, 0.785, 11.428], [8.918, 9.614, 14.538], [4.699, 5.401, 10.094], [9.182, 4.568, 9.26], [10.032, 1.41, 10.578], [4.172, 0.146, 9.151], [5.06, 5.797, 11.642], [8.96, 6.726, 12.752], [8.625, 4.337, 11.845], [2.241, 7.118, 10.01], [9.245, 8.111, 11.966], [7.96, 9.428, 8.39], [0.387, 1.755, 11.843], [6.762, 0.186, 10.627], [6.523, 4.466, 5.898], [3.907, 4.44, 5.761], [3.986, 0.092, 6.006], [7.992, 9.776, 10.012], [1.427, 7.761, 5.932], [8.323, 10.082, 6.963], [4.458, 4.618, 12.562], [1.748, 6.52, 12.414], [5.176, 6.732, 5.999], [1.083, 5.178, 8.585], [6.45, 5.825, 8.116], [5.37, 0.556, 8.146], [6.819, 2.078, 20.16], [5.414, 6.463, 20.797], [7.099, 4.767, 22.6], [8.751, 0.813, 20.723], [8.862, 10.058, 18.993], [8.376, 10.665, 17.089], [7.1, 8.548, 23.979], [0.105, 7.302, 22.398], [3.6, 4.773, 22.61], [5.35, 5.884, 22.884], [3.598, 8.551, 23.985], [10.174, 1.108, 18.573], [5.35, 0.64, 22.892], [0.1, 4.772, 22.61], [8.849, 2.002, 24.372], [5.162, 0.959, 20.78], [1.849, 2.007, 24.379], [3.599, 3.303, 24.003], [5.35, 2.004, 24.37], [0.247, 7.601, 20.237], [7.333, 7.024, 20.331], [1.078, 0.67, 16.46], [1.85, 9.7, 24.416], [1.85, 4.452, 24.423], [3.427, 3.27, 19.311], [2.941, 0.36, 18.187], [8.846, 4.448, 24.421], [0.102, 10.026, 22.6], [3.592, 2.054, 22.416], [3.831, 5.938, 18.772], [1.848, 7.257, 24.363], [0.631, 6.255, 18.597], [7.098, 2.05, 22.414], [8.56, 3.138, 19.603], [0.645, 3.158, 15.124], [9.114, 5.99, 20.624], [5.352, 9.271, 17.262], [5.455, 4.39, 18.76], [0.582, 5.654, 15.674], [3.588, 7.302, 22.399], [0.127, 7.467, 16.886], [0.102, 8.55, 23.984], [5.352, 9.695, 24.411], [1.85, 0.645, 22.897], [7.1, 10.022, 22.593], [0.477, 3.887, 19.717], [8.831, 8.532, 20.482], [3.598, 10.027, 22.6], [9.633, 1.564, 16.524], [0.1, 3.302, 24.004], [3.438, 1.391, 19.896], [8.851, 7.252, 24.352], [-0.149, 2.111, 20.285], [8.85, 5.883, 22.884], [1.849, 5.89, 22.888], [3.586, 7.359, 20.315], [5.864, 3.728, 20.536], [5.353, 4.449, 24.422], [7.927, 2.747, 15.775], [1.954, 8.538, 20.276], [5.348, 7.255, 24.35], [0.101, 2.054, 22.417], [7.1, 3.3, 24.0], [-0.274, 8.687, 18.451], [1.981, 4.163, 17.071], [8.848, 9.693, 24.409], [1.891, 8.827, 16.886], [9.211, 4.925, 18.802], [8.851, 0.639, 22.893], [1.683, 1.12, 20.711], [7.098, 7.296, 22.396], [2.139, 4.802, 19.049], [9.571, 0.59, 14.734], [6.964, 8.15, 18.67], [0.165, 7.95, 11.067], [5.868, 9.269, 18.668], [4.786, 8.956, 19.692], [3.328, 10.535, 15.72], [3.289, 2.462, 13.373], [5.646, 3.266, 14.523], [1.602, 0.446, 13.821], [0.707, 4.226, 16.226], [1.976, 6.005, 20.755], [1.253, 4.01, 12.825], [10.019, 3.773, 17.153], [7.604, 5.019, 14.284], [6.73, 10.485, 19.09], [5.946, 2.495, 18.33], [6.216, 4.755, 16.578], [1.62, 7.556, 11.382], [2.326, 10.313, 16.856], [5.918, 0.831, 15.95], [6.957, 7.315, 16.128], [4.787, 10.047, 12.319]]}, "run_times": ["melt and quench of 2 cells with the learned potential PET-MAD, 64 runs (166 atoms): 2,567 to 7,205 s each on 4 vCPUs (AMD EPYC, Intel Xeon).", "r²SCAN relaxation, 128 runs (166 atoms): 124 to 1,775 s each on 16 vCPUs (AMD EPYC, Intel Xeon).", "HSE06 single point, 4 runs (166 atoms): 391 to 830 s each on 16 vCPUs (AMD EPYC)."]}